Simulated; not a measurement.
{"formula": "Cu2ZnGeTe4", "space_group": "I-42m", "property": "band gap", "method": {"name": "HSE06, without phonons or spin–orbit coupling, but for the values that name the coupling", "program": "dft", "known_error": "In our tests on 80 compounds of Cu or Ag, HSE06 missed the measured gap by 0.35 eV on average, and was usually too narrow."}, "notes": ["The change that spin–orbit coupling makes to the gap is from HSE06 made self-consistent with it.", "Coordinates of k are in the reciprocal axes of the conventional cell.", "The remaining notes are on the crystal's structure and ground state.", "r²SCAN+rVV10 puts Cu's and Ag's filled d levels too high, so such a compound's gap is typically 0.6 to 1.1 eV too narrow, and can close."], "caution": "Some of these results are doubtful; see the notes after them.", "values": {"band_gap_eV": 0.39, "gap_type": "indirect", "valence_top_at": "Γ", "conduction_bottom_at": "zone-boundary point k = (0.5, 0.5, 0)", "least_direct_gap_eV": 0.53, "least_direct_gap_at": "Γ", "band_gap_with_spin_orbit_eV": 0.17, "least_direct_gap_with_spin_orbit_eV": 0.29}, "structure": {"cell": {"a": 5.996, "c": 11.911}, "sites": [["Cu", "4d", 0, 0.5, 0.25], ["Zn", "2a", 0, 0, 0], ["Ge", "2b", 0, 0, 0.5], ["Te", "8i", 0.2487, 0.2487, 0.3674]], "relaxed_in": "r²SCAN+rVV10", "starting_structure": "a calculated one from the Materials Project"}, "ground_state": {"method": "r²SCAN+rVV10", "program": "dft", "energy_above_hull_meV_per_atom": 14, "band_gap_eV": 0.0, "band_gap_with_spin_orbit_eV": 0.0, "magnetic_order": "none"}, "notes_on_the_results": {"notes": ["In so narrow a gap the coupling may have inverted the bands, which this calculation doesn't check."]}, "run_times": {"this_property": ["HSE06 single point with band energies, 2 runs (8 atoms, 75 k-points): 58 s (bands at 2 k-points) and 82 s (bands at 3 k-points) on 16 vCPUs (AMD EPYC).", "HSE06 single point (8 atoms, 75 k-points): 42 s on 16 vCPUs (AMD EPYC).", "HSE06+SOC single point with band energies, 3 runs (8 atoms, 75 k-points): from 2.2 min (bands at 1 k-point) to 2.7 min (bands at 3 k-points) on 32 vCPUs (AMD EPYC), summing to 7.6 min.", "Together these used 4.8 vCPU-hours."]}}